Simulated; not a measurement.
{"formula": "ZnGeP2", "space_group": "I-42d", "property": "relaxed structure and ground state", "method": {"name": "B3LYP", "program": "dft", "in_general": "The crystal is relaxed with density functional theory in a plane-wave PAW code, using B3LYP, a hybrid functional that was fitted to molecules, with a fifth of exact exchange, with spin. DFT starts from a learned potential's guess (PET-MAD or PET-OMat) where that lies near the starting structure, and from the starting structure too where the guess goes far. A few collinear magnetic orders are tried wherever a moment survives, and the relaxation keeps the starting symmetry unless such an order lowers it. All this is at 0 K, for perfectly ordered crystals, without zero-point energy, spin–orbit coupling, a Hubbard U or long-range dispersion forces. Here r²SCAN relaxes each crystal first and searches its magnetic orders. B3LYP then relaxes it again on a coarser k-mesh, and its energy is corrected to the usual mesh by the change that r²SCAN shows between the two. In HSE06, where we tested it, that leaves an error of about 2 meV per atom in an insulator, and up to 20 in a metal. Where both functionals give a crystal no moments and a gap of over 0.15 eV, and r²SCAN shows that the coarser mesh displaces its structure, that is corrected in the same way."}, "values": {"volume_Å3_per_atom": 20.95, "density_g_per_cm3": 3.96, "formation_energy_eV_per_atom": -0.305, "band_gap_eV": 2.15, "least_direct_gap_eV": 2.15, "magnetic_order": "none"}, "structure": {"cell": {"a": 5.545, "c": 10.902}, "sites": [["Zn", "4a", 0, 0, 0], ["Ge", "4b", 0, 0, 0.5], ["P", "8d", 0.2574, 0.25, 0.125]], "relaxed_in": "B3LYP", "starting_structure": "a measured one from the Crystallography Open Database", "before_relaxation": {"space_group": "I-42d", "cell": {"a": 5.46, "c": 10.76}, "sites": [["Zn", "4a", 0, 0, 0], ["Ge", "4b", 0, 0, 0.5], ["P", "8d", 0.264, 0.25, 0.125]]}}, "measured": ["Measured at an unlisted temperature: a = 5.460 Å and c = 10.760 Å (Pfister, Acta Crystallographica 11, 221, 1958; COD 2310649). The relaxed volume is 4.5% larger. In the measured cell, the relaxed fractional coordinates put every atom within 0.04 Å of its measured place."], "notes_on_the_results": {"notes": ["Relaxed ZnGeP₂: space group I-42d, 8 atoms in the primitive cell, 20.95 Å³ per atom, 3.96 g/cm³", "Neighbours: Zn has 4 P at 2.41 Å [ZnP₄ tetrahedron]. Ge has 4 P at 2.36 Å [GeP₄ tetrahedron]. P has 2 Ge at 2.36 Å and 2 Zn at 2.41 Å. The shortest Zn–Zn distance is 3.89 Å, Zn–Ge 3.89 Å and Ge–Ge 3.89 Å.", "Formation energy: −0.305 eV per atom, from hcp Zn (space group P6_3/mmc), Ge (space group Fd-3m) and black P (space group Cmce; measured enthalpies start from red P or else from white P, which lies higher).", "Magnetism: no moments.", "r²SCAN had relaxed the crystal to 19.89 Å³ per atom.", "Band gap (B3LYP): 2.15 eV, direct, at Γ. On this structure r²SCAN's gap is 1.44 eV, from Γ to the zone-boundary point k = (0.5, 0.5, 0), and its least direct gap is 1.50 eV. Here k is in the reciprocal axes of the conventional cell."]}, "run_times": {"this_calculation": ["r²SCAN single point, 4 runs (8 atoms): from 5 s (32 k-points) to 15 s (75 k-points, spin-polarised) on 4 vCPUs (Intel Xeon), summing to 35 s.", "r²SCAN relaxation (8 atoms, 75 k-points, 4 steps): 15 s on 4 vCPUs (Intel Xeon).", "B3LYP relaxation (8 atoms, 32 k-points, 5 steps): 56 s on 16 vCPUs (Intel Xeon).", "r²SCAN single point with band energies, 2 runs (8 atoms, 75 k-points): 9 s (bands at 33 k-points) and 11 s (bands at 61 k-points) on 4 vCPUs (Intel Xeon).", "B3LYP single point with band energies (8 atoms, 5×5×5 k-mesh, bands at 3 k-points): 39 s on 16 vCPUs (Intel Xeon).", "Together these used 30 vCPU-minutes."]}}